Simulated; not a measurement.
{"formula": "NiTe2", "space_group": "P-3m1", "property": "phonon-limited electrical resistivity", "method": {"name": "Harmonic phonons and their coupling to the electrons by linear response in r²SCAN, without spin–orbit coupling, and then the Boltzmann equation, whose result our own script scales to the converged plasma energy", "program": "dft", "known_error": "In our tests it gave 0.35 to 1.6 times the measured resistivities of 37 compounds, and typically 0.85 times."}, "notes": ["The mesh of phonons stands for a supercell 12 Å wide. The electrons' smearing of 0.4 eV, with which the phonons were calculated, can hide a weak charge-density wave. For the sums over the Fermi surface, the phonons and their coupling were interpolated onto a much denser mesh.", "The resistivity that is given without an axis is the inverse of the conductivity's mean over directions, the mean free path is a mean too, and the plasma energy a root mean square.", "In our tests on 20 superconductors, λ in r²SCAN was typically 1.5 times the value inferred from experiment."], "caution": "Some of these results are doubtful; see the notes after them.", "structure": {"cell": {"a": 3.85, "c": 5.288}, "sites": [["Ni", "1a", 0, 0, 0], ["Te", "2d", "1/3", "2/3", 0.2459]], "relaxed_in": "r²SCAN+rVV10", "starting_structure": "a measured one from the Crystallography Open Database"}, "values": {"resistivity_300K_microohm_cm": 26, "resistivity_by_axis_300K_microohm_cm": {"a": 25, "c": 27}, "resistivity_rise_300K_percent_per_K": 0.35, "resistivity_77K_microohm_cm": 5.2, "resistivity_of_8nm_wire_along_best_of_three_axes_300K_microohm_cm": 42, "current_weighted_mean_free_path_300K_nm": 6.4, "drude_lifetime_300K_fs": 8.7, "electronic_thermal_conductivity_by_wiedemann_franz_300K_W_per_m_K": 28, "plasma_energy_eV": 4.7, "plasma_energy_by_axis_eV": {"a": 4.8, "c": 4.5}, "root_mean_square_fermi_speed_1e6_m_per_s": 0.63, "states_of_both_spins_at_fermi_level_per_eV_per_atom": 0.49, "electron_phonon_coupling_lambda": 0.47, "transport_electron_phonon_coupling": 0.49, "phonon_energy_below_which_half_of_the_transport_coupling_lies_meV": 11, "phonon_energy_below_which_half_of_the_resistivity_at_77K_lies_meV": 10}, "ground_state": {"method": "r²SCAN+rVV10", "program": "dft", "energy_above_hull_meV_per_atom": 0, "magnetic_order": "none"}, "notes_on_the_results": {"notes": ["The values aren't for the structure given, but for the one to which it relaxes again in r²SCAN without dispersion forces, where its volume is 3.4% larger and its cell's proportions change by 2%.", "In μΩ cm, the resistivity is 1207 times the transport coupling, λ_tr, over the square of the plasma energy in eV, times 0.98 for how fully 300 K excites the phonons, and times 0.97 for the rest: the current favours the states that scatter least, and the bands change within kT of the Fermi level. The rise with temperature and the value at 77 K are by Ziman's formula, which at 77 K lay 10 to 80% above the full Boltzmann equation in our tests.", "The wire is a square one along a, the best of three directions at right angles, whose walls scatter every electron diffusely. Wires in other directions may differ: in our two tests on cubic metals, they gave up to 7% more in NiAl, and about twice as much in ReO₃.", "The mean free path isn't scaled to the converged plasma energy, and its convergence with the mesh for the Fermi surface wasn't checked. With an eighth of the points on the mesh for the Fermi surface, the resistivity comes out within 1%, and the wire's differs by 1%. The full mesh's density of states is within 3% of the converged one. The phonons' own mesh wasn't refined. At q = (0.5, 0, 0) and q = (0.5, 0, 0.5) in the reciprocal axes of the cell that is given, where a distortion would double the primitive cell, the phonons are merely interpolated, so an instability there could be missed."]}, "run_times": {"this_property": ["r²SCAN single point (3 atoms, 144 k-points): 4 s on 4 vCPUs (AMD EPYC).", "r²SCAN relaxation (3 atoms, 700 k-points, 6 steps): 11 s on 4 vCPUs (AMD EPYC).", "r²SCAN relaxation (3 atoms, 3,468 k-points, 5 steps): 14 s on 16 vCPUs (AMD EPYC).", "r²SCAN DFPT electron–phonon coupling with its ground state, Boltzmann resistivity and Eliashberg equations (3 atoms, 486 k-points, 18-point q-mesh, 18,000-point fine k- and q-mesh): 13 min on 16 vCPUs (AMD EPYC).", "Together these used 3.4 vCPU-hours."]}}